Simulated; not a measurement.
{"subject": "InGaZnO₄ with Ce on 6.25% of the Zn sites (7.7×10²⁰ cm⁻³)", "series": ["Dopants on 6.25% of the Zn sites of InGaZnO₄ (7.7×10²⁰ cm⁻³)", "Ce on Zn in InGaZnO₄"], "host": {"name": "InGaZnO₄", "space_group": "R3m", "conventional_vectors_ang": {"a": [-1.655, 2.867, 0.0], "b": [3.311, 0.0, 0.0], "c": [0.0, 0.0, -25.765]}, "about": "Its lattice was relaxed beforehand in our DFT code, with r²SCAN. It's a crystal with its Ga and Zn in separate layers. Real IGZO has those mixed, and in transistors is mostly amorphous.", "conduction_edge_at": "Γ", "valence_edge_at": "0.33 of the way from Γ to Z"}, "cell": {"about": "One neutral dopant in a periodic cell with the undoped lattice, so the dopants form an ordered array, all of them substitutional, with no pairs, clusters or compensating defects. It doesn't show whether so much can be dissolved, or how much of it would be active in a real sample. In particular, one neutral dopant can't form a negative DX centre by taking another's electron.", "formula": "Zn15In16Ga16O64Ce", "nearest_dopants_apart_ang": 11.5, "vectors_ang": [[-6.621, 3.823, 8.588], [6.621, 3.823, 8.588], [0.0, 7.646, -8.588]]}, "structure": {"method": "r²SCAN in VASP 6.6.1 (our patched build), on a k-mesh of 3×3×3, through Γ, with our own optimiser. PBEsol first relaxed 6 starts with no symmetry in a cell of 63 atoms: the dopant on its site, with its neighbours moved out or in, with a bond broken in either of two ways, and shaken. r²SCAN then relaxed the lowest few there, each with the symmetry that it nearly had, and the best once more with no symmetry and a bond stretched. That search was repeated in a cell of 28 atoms, where free electrons cost more, and its best form, if new, was tried too. The lowest, and up to five others that might be lower at this concentration, were then relaxed in this cell. A form with less symmetry is taken only if it's lower by about 0.03 eV. In r²SCAN, a dopant whose valence differs from the replaced atom's began with a moment, and unless one is given lost it, or was lower without it. A hybrid's own relaxation, which wasn't run, might trap a carrier that this leaves free.", "known_error": "The search can miss a lower form for a dopant with two or more spare electrons. ", "site": "Zn site, beside 4 O", "dopant's_move_ang": 0.07, "bonds_ang": ["O 2.169", "O 2.209", "O 2.209", "O 2.209"], "moment_bohr_magnetons": 0.79, "the_replaced_atom's_bonds_ang": ["O 1.969", "O 1.993", "O 1.993", "O 1.993"], "atoms_near_the_dopant_ang": ["Ce 0.000 0.000 0.000", "O 0.000 0.000 -2.169", "O 1.819 -1.051 0.681", "O -1.820 -1.051 0.681", "O 0.000 2.101 0.681", "O 0.000 0.000 2.508", "Ga 1.700 -0.981 2.680", "Ga -1.700 -0.981 2.680", "Ga 0.000 1.963 2.680", "Zn 1.702 2.953 0.043", "Zn -1.706 -2.951 0.043", "Zn -1.702 2.953 0.043", "Zn -3.408 -0.002 0.043", "Zn 1.706 -2.951 0.043", "Zn 3.408 -0.002 0.043", "In 1.688 -0.974 -3.125", "In -1.688 -0.974 -3.125", "In 0.000 1.949 -3.125", "O 1.624 2.832 -1.914", "O -1.641 -2.823 -1.914", "O -1.624 2.832 -1.914", "O -3.265 -0.010 -1.914", "O 1.641 -2.823 -1.914", "O 3.265 -0.010 -1.914", "O 0.000 -3.800 0.619", "O 3.291 1.900 0.619", "O -3.291 1.900 0.619"], "notes": ["The run for its stress leaves a force of 0.24 eV/Å, so its structure is uncertain. That run and the bands' may have filled the dopant's orbitals otherwise than the relaxation, so its strain and levels are uncertain too."]}, "lattice_strain": {"method": "r²SCAN in VASP 6.6.1 (our patched build): the doped cell's stress, less the undoped cell's and corrected for the plane waves' cutoff and the forces left on its atoms, over the host's stiffness. This is the strain that would free the cell, to first order, averaged over the dopant's orientations. It includes the free carriers' own effect. The bands below are at the undoped lattice, and the gap's further change is the undoped host's under this strain, in r²SCAN.", "known_error": "Against measured lattices, for 17 dopants in Si, Ge, diamond, GaAs, GaSb and two oxides, the median error in the strain over the dopants' density was 0.25 Å³, or 9%, with every sign right, which passed our check. In those oxides, Nb's in SrTiO₃ was 1% too large, and Sn's in In₂O₃ 37% too small. It has no layered host. ", "mean_linear_strain_percent": 0.49, "by_axis_percent": {"across c": 0.27, "along c": 0.93}, "linear_strain_over_the_dopants'_density_ang3": 6.39, "gap's_further_change_eV": -0.068}, "bands": {"method": "Each method is a self-consistent run in VASP 6.6.1 (our patched build) on the structure above, with a Gaussian smearing of 0.08 eV and no spin–orbit coupling. Our own script unfolds its orbitals by projecting them on the host's Bloch states. A doped cell's band edge is where most of the weight of the host's edge state has gone, so the dopant's own states may lie in the gap beyond it. Where the dopant splits degenerate states, an edge or valley is the mean of those that fold onto one k-point of the cell. Changes are from the same cell with no dopant, and an edge's own shift is against the mean potential at the cores of the host's atoms beyond the dopant's neighbours. A share on an atom is that of the weight within all the atoms' spheres. Carriers count as free where over half of their orbital (or 35%, if that gives a whole number of them) lies on the host's few states nearest the edge, or nearly all on its nearest dozen, and the edge itself holds some. Two filled orbitals that share one such state evenly count as one. The plane waves reach 430 eV, with the PAW files Ce_GW, Ga_d_GW, In_d_GW, O_GW and Zn_GW. The undoped host's Fermi surface for that many carriers comes from fine k-meshes of its primitive cell, in the same method, at 0 K, and gives the rigid bands' values. The unfolded band's shift and slope at one pair of k-points then give the values with the dopant, and those with the same carriers in a uniform background in its place. Those points lie away from the array's Bragg planes, on HSE06's surface for the nearest of 0.5, 1, 2 or 3 carriers in the cell. An ordered array also slows an orbital just by mixing in the host's states that it folds nearby, as a random alloy wouldn't. So the slope is divided by that which the same mixture of up to 14 of the nearest would have in the rigid bands. The Fermi level and the edges keep the array's repulsion between those states, except among nearly level ones, whose mean is taken. The optical mass is ne²/ε₀ωp², with ωp unscreened, so a measured plasma edge lies lower by about √ε∞. It has no enhancement by phonons. None of these functionals has the carriers' dynamical screening, which narrows a real doped crystal's gap, and only the hybrid has part of their exchange. The absorption edge is the lowest vertical transition that the carriers don't block, whether or not it's allowed, with no excitons or band tails. The band that holds no carriers is taken to shift as its edge does. Levels are from the doped cell's valence edge, and their ranges are over the k-points that were run. The dopant's own are the states with over a quarter of their weight on it, within the energies that were looked at.", "known_error": "The masses missed our check against measured plasma energies: for 10 pairs of host and dopant, HSE06's median error was 32%, and the meta-GGAs' 19 to 34%. In HSE06, Mo in In₂O₃ got no mass, and counts as a miss. P in Ge was within 1%, Sn in In₂O₃ about 10% too light, C in GaAs 45% too heavy, and Nb in SrTiO₃ 65% too light. Two labs' masses for Al in ZnO themselves differ by a factor of 1.8. The rise of the absorption edge, or of the Fermi level over the valence edge, missed our check: for 10 donors in oxides and GaN, HSE06's was always above the measured one, by a median of 0.24 eV, or 82%, and the meta-GGAs' by 0.23 to 0.29 eV. It had the right order in 39 of the 41 pairs of one lab's samples that differ by over 0.05 eV. The gap's narrowing by carriers missed our check: for Si in β-Ga₂O₃ and Zn in GaAs, HSE06 gave only about 12% of that inferred from measurements, and the meta-GGAs about 5%. Which of a dopant's carriers are bound, and its own levels, weren't checked against measurements, and one dopant in a cell can't be a mixture of charge states. Mo on 6.25% of In₂O₃'s In sites has no free electrons here in HSE06, though measured Mo-doped films have 2 to 5×10²⁰ cm⁻³. In our tests on F in ZnO and Al in Si, a cutoff of 620 eV with finer grids moved the meta-GGAs' change of gap, Fermi level and mass by at most 1%. For Al in 54 atoms of Si, a finer k-mesh moved HSE06's by 3%, 1% and under 1%. The array's shape matters. For 147 dopants in two shapes of cell, scaled to one concentration, r²SCAN's change of gap differed by a median of 0.012 eV (28% of it), and for one in ten by over 0.04 eV, or more than its own size. Between two shapes of cell, for 120 donors and acceptors in r²SCAN, the dopant's effect on the Fermi level differed by a median of 0.006 eV (2% of its depth), and for one in ten by over 0.04 eV (9%). Its effect on the mass differed by under 4% of the mass for nine in ten. ", "r²SCAN, a meta-GGA": {"k_mesh": "3×3×3, through Γ", "spin": "It was started with a moment, and the array's moments are all parallel. An edge's level is the two spins' mean.", "outcome": "That is our estimate of what the band holds once it has one Fermi level with those states, whose own levels are held fixed. The run's coarse k-mesh counts 1.15. It's more sensitive still to the dopant's bonds, which are r²SCAN's in every method. ", "moment_bohr_magnetons": {"in_the_dopant's_sphere": 0.72, "in_its_neighbours'": -0.03}, "undoped_gap_eV": 1.746, "gap_change_eV": 0.094, "conduction_edge": {"shift_eV": 0.013, "weight_kept_percent": 96, "on_the_dopant_percent": 0.8, "minority_spin_over_majority_eV": 0.007}, "valence_edge": {"shift_eV": -0.081, "weight_kept_percent": 85, "on_the_dopant_percent": 0.2, "minority_spin_over_majority_eV": 0.001}, "free_electrons": {"with_the_dopant": {"fermi_level_above_the_conduction_edge_eV": 1.065, "fermi_level_above_the_valence_edge_eV": 2.904, "absorption_edge's_rise_eV": 1.16}, "undoped_with_rigid_bands": {"fermi_level_above_the_conduction_edge_eV": 1.065, "absorption_edge's_rise_eV": 1.067, "optical_mass_in_electron_masses": 0.402, "optical_mass_by_axis": {"across c": 0.399, "along c": 0.408}, "unscreened_plasma_energy_eV": 1.72, "states_at_the_fermi_level_per_eV_cm3": 1.6e+21}}, "dopant's_own_levels": [{"shell": "f", "lies": "in the conduction band", "spin": "majority", "mean_eV": 2.88, "range_eV": [2.85, 2.9], "filled_percent": 85, "on_the_dopant_percent": 93}, {"shell": "f", "lies": "in the conduction band", "spin": "majority", "mean_eV": 3.83, "range_eV": [3.68, 4.0], "filled_percent": 0, "on_the_dopant_percent": 90}, {"shell": "f", "lies": "in the conduction band", "spin": "minority", "mean_eV": 4.41, "range_eV": [4.12, 4.84], "filled_percent": 0, "on_the_dopant_percent": 86}, {"shell": "f", "lies": "in the conduction band", "spin": "majority", "mean_eV": 5.01, "range_eV": [5.0, 5.01], "filled_percent": 0, "on_the_dopant_percent": 96}, {"shell": "f", "lies": "in the conduction band", "spin": "minority", "mean_eV": 5.2, "range_eV": [5.09, 5.35], "filled_percent": 0, "on_the_dopant_percent": 48}], "energies_looked_at_eV": [-1.2, 5.3], "notes": ["We couldn't follow the unfolded band at the sampled k-points, where the dopant mixes strongly with it or another band crosses it, so it's given no mass, and its Fermi level takes the host's band as rigid beyond the edge."]}, "TASK, a meta-GGA made for band gaps": {"k_mesh": "3×3×3, through Γ", "spin": "It was started with a moment, and the array's moments are all parallel. An edge's level is the two spins' mean.", "moment_bohr_magnetons": {"in_the_dopant's_sphere": 0.8, "in_its_neighbours'": -0.04}, "undoped_gap_eV": 2.672, "gap_change_eV": 0.069, "conduction_edge": {"shift_eV": -0.02, "weight_kept_percent": 96, "on_the_dopant_percent": 0.8, "minority_spin_over_majority_eV": 0.01}, "valence_edge": {"shift_eV": -0.09, "weight_kept_percent": 85, "on_the_dopant_percent": 0.2, "minority_spin_over_majority_eV": 0.0}, "conduction_band_at_the_level_that_one_electron_for_each_dopant_would_reach": {"slope_over_the_undoped_band's": 0.97, "with_only_the_seven_nearest_put_down_to_the_array": 0.97, "with_the_array's_own_slowing": 0.97, "weight_kept_percent": 93, "on_the_dopant_percent": 3.9, "mostly_in_its_shell": "f", "on_the_replaced_atom_when_undoped_percent": 0.5}, "energies_looked_at_eV": [-1.2, 6.2]}, "LAK, a meta-GGA made for gaps and bonding": {"k_mesh": "3×3×3, through Γ", "spin": "It was started with a moment, and the array's moments are all parallel. An edge's level is the two spins' mean.", "moment_bohr_magnetons": {"in_the_dopant's_sphere": 0.83, "in_its_neighbours'": -0.03}, "undoped_gap_eV": 1.978, "gap_change_eV": 0.111, "conduction_edge": {"shift_eV": 0.024, "weight_kept_percent": 96, "on_the_dopant_percent": 0.8, "minority_spin_over_majority_eV": 0.005}, "valence_edge": {"shift_eV": -0.087, "weight_kept_percent": 85, "on_the_dopant_percent": 0.2, "minority_spin_over_majority_eV": 0.0}, "conduction_band_at_the_level_that_one_electron_for_each_dopant_would_reach": {"slope_over_the_undoped_band's": 0.96, "with_only_the_seven_nearest_put_down_to_the_array": 0.96, "with_the_array's_own_slowing": 0.96, "weight_kept_percent": 94, "on_the_dopant_percent": 3.3, "mostly_in_its_shell": "f", "on_the_replaced_atom_when_undoped_percent": 0.5}, "energies_looked_at_eV": [-1.2, 5.6]}, "no_result": {"HSE06": "It wasn't run in this cell."}}, "run_times": ["PBEsol relaxation of a doped cell in VASP, 12 runs (28 to 63 atoms): 180 to 1,958 s each on 8 vCPUs (AMD EPYC, Intel Xeon).", "r²SCAN relaxation of a doped cell in VASP, 15 runs (28 to 112 atoms): 2,727 to 35,523 s each on 32 vCPUs (AMD EPYC, Intel Xeon).", "r²SCAN relaxation of a doped cell in VASP, 4 runs (28 atoms): 1,076 to 7,812 s each on 16 vCPUs (AMD EPYC, Intel Xeon).", "a relaxation of a doped cell in VASP, with no result as it passed its time limit: 43,204 s on 32 vCPUs (AMD EPYC).", "r²SCAN bands of the doped cell in VASP (112 atoms): 24,893 s on 32 vCPUs (AMD EPYC).", "r²SCAN bands of the undoped cell in VASP (112 atoms): 1,329 s on 32 vCPUs (Intel Xeon).", "r²SCAN bands of the undoped cell with carriers in a uniform background in VASP (112 atoms): 1,928 s on 32 vCPUs (AMD EPYC).", "TASK bands of the doped cell in VASP (112 atoms): 26,641 s on 32 vCPUs (AMD EPYC).", "TASK bands of the undoped cell in VASP (112 atoms): 3,031 s on 32 vCPUs (AMD EPYC).", "TASK bands of the undoped cell with carriers in a uniform background in VASP (112 atoms): 2,335 s on 32 vCPUs (AMD EPYC).", "LAK bands of the doped cell in VASP (112 atoms): 10,638 s on 32 vCPUs (AMD EPYC).", "LAK bands of the undoped cell in VASP (112 atoms): 1,080 s on 32 vCPUs (Intel Xeon).", "LAK bands of the undoped cell with carriers in a uniform background in VASP (112 atoms): 1,717 s on 32 vCPUs (AMD EPYC).", "r²SCAN stress of the doped cell in VASP (112 atoms): 21,652 s on 32 vCPUs (AMD EPYC).", "r²SCAN stress of the undoped cell in VASP (112 atoms): 1,818 s on 32 vCPUs (AMD EPYC)."]}